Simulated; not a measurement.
{"formula": "VPd4Au", "space_group": "Pmmm", "property": "magnetic ordering temperature, exchange couplings and magnons", "method": {"name": "r²SCAN linear response, with a classical Monte Carlo", "program": "The DFT code and UppASD 6.0.2"}, "notes": ["The spins are turned slightly, with all the electrons free to relax, and the energy is mapped on E = −Σ J e·e over pairs of unit vectors, so a positive J favours parallel spins.", "The Curie–Weiss temperature is much rougher than an ordering temperature, and can have the wrong sign where couplings compete.", "A coupling's neighbours are the number of such pairs that an atom of its first site has, on average.", "The values leave out spin–orbit coupling.", "The remaining notes are on the crystal's structure and ground state.", "r²SCAN can give a metal moments that are too large, or that the real one lacks, and can choose the wrong order."], "caution": "Some of these results are doubtful; see the notes after them.", "structure": {"cell": {"a": 2.788, "b": 3.911, "c": 8.299}, "sites": [["V", "1a", 0, 0, 0], ["Pd", "2q", 0, 0, 0.3215], ["Pd", "2t", 0.5, 0.5, 0.1584], ["Au", "1h", 0.5, 0.5, 0.5]], "relaxed_in": "r²SCAN", "starting_structure": "a calculated one from the Alexandria database"}, "values": {"neel_temperature_K": 281, "mean_field_temperature_K": 522, "curie_weiss_temperature_K": -407, "model_keeps_the_order": true, "magnon_bandwidth_meV": 207, "fastest_magnon_speed_km_per_s": 92, "mean_spins_with_what_they_induce_μB": {"V": 1.53}, "chief_couplings": [{"pair": "V–V", "distance_Å": 2.79, "neighbours": 2, "spins": "opposed", "J_meV": -47.0}, {"pair": "V–V", "distance_Å": 3.91, "neighbours": 2, "spins": "opposed", "J_meV": -7.2}, {"pair": "V–V", "distance_Å": 4.8, "neighbours": 4, "spins": "parallel", "J_meV": 2.4}, {"pair": "V–V", "distance_Å": 5.58, "neighbours": 2, "spins": "parallel", "J_meV": 5.1}, {"pair": "V–V", "distance_Å": 8.3, "neighbours": 2, "spins": "parallel", "J_meV": -3.3}, {"pair": "V–V", "distance_Å": 8.3, "neighbours": 4, "spins": "opposed", "J_meV": 0.3}, {"pair": "V–V", "distance_Å": 9.17, "neighbours": 4, "spins": "opposed", "J_meV": -1.5}]}, "ground_state": {"method": "r²SCAN", "program": "dft", "energy_above_hull_meV_per_atom": 15, "magnetic_order": "antiferromagnetic"}, "notes_on_the_results": {"notes": ["In this calculation it is a metal.", "All of one atom's couplings add up to: V +135 meV. In such a sum each counts as positive where it favours this order. The model fades them out between 12 and 24 Å, and each sum is of the faded ones, though the chief couplings are given whole. In the model, parallel spins lie 120 meV per spin above this order, with the structure held.", "In the model this order is stable against every small turn, so no spiral, canting or other order lies lower.", "In one direction its order has next to no stiffness, since its layers or chains are hardly coupled or since couplings cancel, and a lone layer or chain of such spins never quite orders. So the Monte Carlo's figure is only an estimate: the temperature at which the order spreads across the finite sample that was simulated, or across one of its layers. Whether and where the real crystal orders would depend on its anisotropy and on quantum fluctuations, which are left out.", "The magnons are from linear spin-wave theory without anisotropy. The long waves' speed in the slowest direction couldn't be settled. The higher magnons would be broadened by the electrons' spin flips.", "The response is on a k-mesh of 500 points, with a smearing of 0.1 eV.", "A metal's distant couplings converge slowly. In our test on 142 metals of up to 16 atoms, by the force theorem, a k-mesh 1.5 times as fine, with the couplings faded out by 36 Å, changed the mean-field temperature by a median 1%. It changed those stiffnesses and magnon speeds that we would give as values by a median 3%, and one in ten by over 14%, and it reversed the order's stability against small turns in 9 of the metals."]}, "run_times": {"this_property": ["r²SCAN single point (12 atoms, 96 k-points, spin-polarised, light settings): 14 s on 4 vCPUs (AMD EPYC).", "r²SCAN single point with exchange couplings (12 atoms, 500 k-points, spin-polarised): 14 min on 8 vCPUs (Intel Xeon).", "UppASD, classical Heisenberg Monte Carlo temperature scan with the model's ground state and spin waves (2 spins and 628 couplings per cell, supercells of some thousands of spins): 5.0 min on 2 vCPUs (AMD EPYC).", "Together these used 2.0 vCPU-hours."]}}